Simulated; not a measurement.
{"formula": "CeN", "space_group": "Fm-3m", "property": "relaxed structure and ground state", "method": {"name": "RPBE", "program": "dft", "in_general": "The crystal is relaxed with density functional theory in a plane-wave PAW code, using RPBE, a GGA functional, with spin. DFT starts from a learned potential's guess (PET-MAD or PET-OMat) where that lies near the starting structure, and from the starting structure too where the guess goes far. A few collinear magnetic orders are tried wherever a moment survives, and the relaxation keeps the starting symmetry unless such an order lowers it. All this is at 0 K, for perfectly ordered crystals, without zero-point energy, spin–orbit coupling, a Hubbard U or long-range dispersion forces."}, "notes": ["Ce's 4f electrons are in the valence. Functionals often place such levels poorly, and we haven't tested RPBE on them."], "values": {"volume_Å3_per_atom": 16.5, "density_g_per_cm3": 7.76, "formation_energy_eV_per_atom": -1.337, "band_gap_eV": 0.0, "magnetic_order": "ferromagnetic", "net_spin_moment_μB_per_formula_unit": 0.46, "largest_atomic_spin_moment_μB": 0.37}, "structure": {"cell": {"a": 5.092}, "sites": [["Ce", "4a", 0, 0, 0], ["N", "4b", 0.5, 0.5, 0.5]], "relaxed_in": "RPBE", "starting_structure": "a measured one from the Crystallography Open Database", "before_relaxation": {"space_group": "Fm-3m", "cell": {"a": 5.011}, "sites": [["Ce", "4a", 0, 0, 0], ["N", "4b", 0.5, 0.5, 0.5]]}}, "measured": ["Measured at an unlisted temperature: a = 5.011 Å (Wyckoff, Crystal Structures, volume 1, 1963; COD 9008612). The relaxed volume is 4.9% larger."], "notes_on_the_results": {"notes": ["Relaxed CeN: space group Fm-3m, 2 atoms in the primitive cell, 16.50 Å³ per atom, 7.76 g/cm³", "Neighbours: Ce has 6 N at 2.55 Å and 12 Ce at 3.60 Å [CeN₆ octahedron]. N has 6 Ce at 2.55 Å.", "Formation energy: −1.337 eV per atom, from fcc Ce (space group Fm-3m) and N₂ molecules.", "Magnetism: ferromagnetic, with a net moment of 0.46 μB per formula unit (μ₀M = 0.161 T). The pairs that N bridges at over 140° are Ce–N–Ce at 5.09 Å (180°). The moments within atomic spheres, whose radii are about 0.4 of each atom's shortest bond and so grow with it, are Ce 0.37, N −0.04 μB. DFT often gives a metal weak moments that the real one lacks, so these may not be real.", "This is the lowest state found from 12 collinear starts. On the structure relaxed from parallel spins, rougher runs with fewer k-points give the states these energies in meV per Ce: parallel, 0; no moments, +7.8. With each relaxed and with the full k-points, the best other state lies 5.3 meV per Ce higher.", "Band gap (RPBE): none, so it is a metal. The density of states at the Fermi level, averaged over about 0.1 eV, is 1.21 per eV per atom. Its spin polarisation is 35%, in favour of the majority spin."]}, "run_times": {"this_calculation": ["RPBE single point, 24 runs: from 1 s (2 atoms, 12×12×12 k-mesh, light settings) to 22 s (4 atoms, 864 k-points, spin-polarised, light settings) on 4 vCPUs (AMD EPYC), summing to 3.2 min.", "RPBE single point (4 atoms, 864 k-points, spin-polarised, light settings): 17 s on 16 vCPUs (AMD EPYC).", "RPBE relaxation, 6 runs (2 atoms): from 6 s (18×18×18 k-mesh, 5 steps) to 21 s (19×19×19 k-mesh, spin-polarised, 5 steps) on 4 vCPUs (AMD EPYC), summing to 83 s.", "RPBE single point with band energies (2 atoms, 18×18×18 k-mesh, bands at 199 k-points, spin-polarised): 6 s on 4 vCPUs (AMD EPYC).", "Together these used 23 vCPU-minutes."]}}